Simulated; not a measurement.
{"property": "adsorption energy beyond DFT", "adsorbate": "H2S", "adsorbate_name": "hydrogen sulfide", "adsorbate_formula": "H2S", "surface": "α-cristobalite SiO₂(101) with 4.9 single silanols per nm²", "series": ["Adsorption of the hydrides of Si, P, S and Cl on α-cristobalite SiO₂(101) with 4.9 single silanols per nm², changing the element", "Adsorption of the hydrides of group 16 on α-cristobalite SiO₂(101) with 4.9 single silanols per nm², changing the element", "Adsorption of H2S and the thiols, RSH, on α-cristobalite SiO₂(101) with 4.9 single silanols per nm², changing the group R", "Adsorption of H2S on hydroxylated crystalline oxides, changing the oxide", "Adsorption of H2S on hydroxylated SiO₂, changing its form and face", "Adsorption of H2S on the metals, nitrides and oxides that meet in selective deposition, changing the surface", "Adsorption of H2S on α-cristobalite SiO₂(101), changing how the surface is ended"], "definition": "The energy of the slab with one adsorbate, less those of the relaxed clean slab and the free adsorbate, so that a negative one means binding. It has no zero-point, thermal or spin–orbit term.", "slab": "The slab was cut from the bulk crystal, with two sheets of tetrahedra. Its lowest layers are held at the bulk's places, and their cut bonds are capped with H. Its top was annealed with the learned potential PET-MAD-S 1.6, and r²SCAN+rVV10 then chose among several forms. Its cell has 64 O, 32 Si and 16 H, and one adsorbate on one side, which is 0.61 per nm².", "structures": "A value beyond DFT is from single points on r²SCAN+rVV10's lattice and structures, and not at its own minimum. The structure with the adsorbate is the lowest found in which it stays whole, from poses that learned potentials proposed. No atom of it is within bonding distance of the surface. It accepts 1 hydrogen bond.", "methods": {"RPA": "Exact exchange and the RPA's correlation on PBEsol's orbitals, with PAW, cutoffs of 570 eV for the orbitals and 200 eV for the response, and the DFT code's own corrections for that cutoff and for the mesh. It takes the whole slab, without spin, in a cell 20 Å high, with the Γ point, and the free adsorbate in a box. rSE adds renormalised single excitations.", "CCSD(T)-corrected": "The slab's value in RPA+rSE, plus CCSD(T)'s less RPA+rSE's on the slab's atoms that lie round the adsorbate, which are cut alike from the clean slab. With H on their 11 cut bonds they make the cluster H14O13Si7. CCSD(T) is MP2, extrapolated from triple- and quadruple-zeta sets with half of the counterpoise correction, plus its difference from MP2 in the smaller set, with frozen cores, frozen natural orbitals and a tolerance of 1 meV. The sets are correlation-consistent, with diffuse functions on O and S. The cluster's RPA is extrapolated like its MP2, and its functionals take the larger set.", "the functionals": "Plane-wave PAW DFT, with a dipole correction and Gaussian smearing of 0.01 eV, extrapolated to none. r²SCAN+rVV10 relaxed the slabs at a cutoff of 570 eV with the Γ point. rev-vdW-DF2, RPBE-D3, HSE06-D3 and ωB97M-V are self-consistent single points on those structures, at 510 eV (570 for ωB97M-V). D3 is the dftd3 library's, with zero damping for RPBE and Becke–Johnson damping for HSE06. The free adsorbate is in a box, at Γ. The DFT code's cutoffs are the middle of a smooth edge, and its single points have its search for lower electronic states. The slab's runs have no spin, and that with the adsorbate was tested for a magnetic state."}, "known_errors": {"beyond DFT": "Against 14 measured energies of small molecules on hydroxylated silica, CCSD(T)-corrected erred by 0.43 eV (79%) on average, nearly all by binding too strongly, which missed our marks; r²SCAN+rVV10 erred by 0.51 eV (95%) in the same cases. All but one set a powder against the best site of one patch of glass, which is a hollow or a strained Si. In tests of convergence alone, a finer mesh or a higher response cutoff moved the RPA by 0.01 eV (1%) on average. A larger cluster moved the corrected value by 0.01 eV (1%). It also keeps the difference between RPA+rSE in plane waves and in Gaussians, which was 0.02 eV (2%) on average and 0.09 eV at most.", "the functionals": "Against 14 measured energies of small molecules on hydroxylated silica, r²SCAN+rVV10 failed our check. It missed them by 0.51 eV on average (95% of their mean), mostly binding too strongly, and changes between like cases by 0.30 eV (326%). The other methods' errors in the energies were 83% in rev-vdW-DF2, 78% in RPBE-D3, 101% in HSE06-D3 and 93% in ωB97M-V. All but one of those cases set a powder against the best site of a small patch of glass, which has deep hollows and strained Si. They leave out additions across a Si–O bond, by a rule made after the first results. On quartz, the one crystal, r²SCAN+rVV10's error was 5%. In 76 adsorptions of molecules on silicon and, less often, its oxide and nitride, mostly weak ones, the mean differences from our values corrected to CCSD(T) were 8% (0.05 eV) for r²SCAN+rVV10, 10% for rev-vdW-DF2, 12% for ωB97M-V, 15% for RPBE-D3 and 17% for HSE06-D3. In 70 random cases, two searches that were at least as thorough as this one differed by over 0.05 eV in five (by up to 1.2 eV, or about 50%), and in a sixth only one of them found a minimum with the molecule whole. So a lower structure is missed in a few per cent or more. In 25 cases, 1.3 to 2 times the area moved the energy by 0.02 eV on average (1%), and 0.19 at most. In 27 cases on nine crystalline faces, a slab half as thick again moved it by 0.01 eV on average (1%) and 0.08 at most, but on rutile TiO₂(110) the thickness moved it by up to 0.3 eV (12%)."}, "adsorption_energy_eV": {"CCSD(T)-corrected": -0.34, "RPA+rSE": -0.37, "RPA": -0.31, "r²SCAN+rVV10": -0.41, "rev-vdW-DF2": -0.37, "RPBE-D3": -0.38, "HSE06-D3": -0.45, "ωB97M-V": -0.37}, "agreement": "All the methods agree on the sign.", "by_how_much_each_binds_more_than_that_CCSD(T)_value_percent": {"RPA+rSE": 9, "RPA": -9, "r²SCAN+rVV10": 21, "rev-vdW-DF2": 9, "RPBE-D3": 12, "HSE06-D3": 32, "ωB97M-V": 9}, "parts_of_RPA+rSE_eV": {"without_correlation": 0.05, "RPA_correlation": -0.36, "single_excitations": -0.06}, "the_cluster": {"adsorption_energy_on_it_alone_eV": {"r²SCAN+rVV10": -0.48, "ωB97M-V": -0.45, "Hartree–Fock": -0.01, "MP2": -0.44, "RPA": -0.35, "RPA+rSE": -0.46, "CCSD(T)": -0.42}, "the_slab's_CCSD(T)_value_with_r²SCAN+rVV10_in_place_of_RPA+rSE_eV": -0.35, "whole_counterpoise_correction_of_extrapolated_MP2_eV": 0.007, "largest_T1_diagnostic": 0.012, "structure": {"about": "In Å, with z along the outward normal. The cluster's last 11 H are its caps.", "adsorbate": ["S 0.00 0.00 0.00", "H -1.00 0.16 -0.89", "H 0.63 -0.89 -0.78"], "cluster": ["O 1.85 -1.61 -5.20", "Si -2.44 -2.37 -4.30", "O -3.47 -1.17 -3.96", "Si 2.34 -1.43 -3.66", "Si -1.39 1.72 -3.71", "O 3.81 -2.04 -3.46", "O 0.08 1.06 -3.58", "O -1.24 3.27 -3.29", "O 2.44 0.12 -3.22", "Si 1.59 1.50 -3.19", "Si -2.04 4.67 -3.18", "O -4.99 0.82 -3.16", "O -1.28 -2.37 -3.17", "Si 0.03 -3.24 -2.81", "Si -3.68 -0.06 -2.80", "O 1.30 -2.24 -2.71", "O -2.39 0.92 -2.71", "O 1.69 2.23 -1.74", "H 1.27 1.73 -1.02", "O -0.32 -3.94 -1.38", "O -3.98 -0.79 -1.38", "H 0.06 -4.80 -1.20", "H -3.76 -1.73 -1.31", "H 1.98 -1.28 -6.09", "H -1.82 -2.12 -5.63", "H -3.16 -3.67 -4.35", "H -1.88 1.56 -5.10", "H 4.73 -1.81 -3.29", "H 2.15 2.47 -4.17", "H -1.55 5.61 -4.22", "H -3.48 4.36 -3.41", "H -1.82 5.29 -1.85", "H -5.69 0.82 -3.82", "H 0.25 -4.28 -3.85"]}}, "run_times": ["r²SCAN+rVV10 and ωB97M-V on capped clusters or the free adsorbate, in a quadruple-zeta basis, in the DFT code (37 atoms): 9 s on one H100.", "r²SCAN+rVV10 and ωB97M-V on capped clusters or the free adsorbate, in a quadruple-zeta basis, in the DFT code (3 atoms): 3 s on 16 vCPUs (AMD EPYC).", "MP2 on capped clusters or the adsorbate, in triple- and quadruple-zeta bases, in the DFT code (37 atoms): 111 s on one H100.", "MP2 on capped clusters or the adsorbate, in triple- and quadruple-zeta bases, in the DFT code (3 atoms): 4 s on 16 vCPUs (AMD EPYC).", "the RPA on PBEsol's orbitals, for capped clusters or the adsorbate, in triple- and quadruple-zeta bases, in the DFT code (34 atoms): 101 s on one H100.", "the RPA on PBEsol's orbitals, for capped clusters or the adsorbate, in triple- and quadruple-zeta bases, in the DFT code (3 atoms): 4 s on 16 vCPUs (AMD EPYC).", "CCSD(T) on capped clusters or the free adsorbate, in a triple-zeta basis, in the DFT code (37 atoms): 28 s on one H200.", "CCSD(T) on capped clusters or the free adsorbate, in a triple-zeta basis, in the DFT code (3 atoms): 2 s on 16 vCPUs (AMD EPYC).", "the RPA on PBEsol's orbitals, in the DFT code, 3 runs (3 to 115 atoms): 19 to 66 s each on one H200."]}